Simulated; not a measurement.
{"formula": "KBi(SO4)2", "space_group": "R32", "property": "band gap", "method": {"name": "HSE06, without phonons or spin–orbit coupling, but for the values that name the coupling", "program": "dft", "known_error": "In our tests on 56 compounds of Tl, Pb or Bi, HSE06 without spin–orbit coupling missed the measured gap by 0.5 eV on average, and was usually too wide."}, "notes": ["HSE06's band edges were sought on its k-mesh, at points where the ground state's bands lie at or near their edges, and where its own levels pointed to a narrower gap. So a place that symmetry doesn't fix is usually taken from those bands, and is only rough.", "The change that spin–orbit coupling makes to the gap is from HSE06 made self-consistent with it.", "In our tests on 16 gaps under 4 eV, HSE06 with the coupling was 0.2 eV narrower than measured on average, and it can be 1 eV narrower in an ionic crystal.", "Coordinates of k are in the reciprocal axes of the conventional cell."], "caution": "The crystal's structure or ground state is in some doubt; see the notes after the results.", "values": {"band_gap_eV": 5.88, "gap_type": "indirect", "valence_top_at": "near k = (0.4, 0, 0.52)", "conduction_bottom_at": "near k = (0, 0.24, 0.22)", "least_direct_gap_eV": 5.92, "least_direct_gap_at": "near k = (0.28, 0, 0.04)", "band_gap_with_spin_orbit_eV": 4.56, "least_direct_gap_with_spin_orbit_eV": 4.67}, "structure": {"cell": {"a": 5.006, "c": 24.064}, "sites": [["K", "3a", 0, 0, 0], ["Bi", "3b", 0, 0, 0.5], ["S", "6c", 0, 0, 0.25], ["O", "6c", 0, 0, 0.3101], ["O", "18f", -0.0094, 0.7158, 0.228]], "relaxed_in": "r²SCAN", "starting_structure": "a calculated one, made by putting other elements into a structure from the Materials Project or the Crystallography Open Database and relaxing it with the learned potential PET-OMat"}, "ground_state": {"method": "r²SCAN", "program": "dft", "energy_above_hull_meV_per_atom": 33, "band_gap_eV": 4.92, "band_gap_with_spin_orbit_eV": 3.64, "magnetic_order": "none"}, "notes_on_the_results": {"notes": ["The remaining notes are on the crystal's structure and ground state.", "The crystal lies 33 meV per atom above another structure of this formula, one built by analogy with a form of TlBiS₂O₈, in space group C2/c."]}, "run_times": {"this_property": ["HSE06 single point with band energies, 2 runs (12 atoms): 18 s (25 k-points, bands at 5 k-points) and 33 s (32 k-points, bands at 3 k-points) on 16 vCPUs (Intel Xeon).", "HSE06+SOC single point with band energies (12 atoms, 25 k-points, bands at 5 k-points): 1.9 min on 16 vCPUs (Intel Xeon).", "Together these used 43 vCPU-minutes."]}}